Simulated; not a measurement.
{"formula": "ThAgPO", "space_group": "P4/nmm", "property": "Seebeck coefficient against doping and temperature", "of": {"carriers": "holes"}, "method": {"name": "Boltzmann equation at a constant relaxation time, on HSE06's bands with spin–orbit coupling, as our own script fitted them to its levels and r²SCAN's", "program": "The DFT code and BoltzTraP2 26.3.1", "known_error": "In our tests on five undoped semimetals at 300 K, it had the wrong sign in two, and missed the measured coefficients by 8 to 79 μV/K, while it gave another, Fe₂VAl, a false gap of about 1 eV. In later tests with the DFT code on ScAs and WSi₂, whose bands overlap by over 1 eV, it had the right signs, and missed their small coefficients by up to 7 μV/K. In our tests on 16 doped crystals with gaps under 1 eV in r²SCAN, it missed 66 measured coefficients by 20 μV/K in the median, and nine in ten by under 70. Our checks add no k-points between the lines that a note describes, so a value can occasionally be off by several times what they show, above all where many bands cross near an edge, as in a supercell."}, "notes": ["The undoped values hang on the gap, and the coefficient above all on the assumption that electrons and holes have the same relaxation time. At 300 K they hold only for a perfect crystal, since a real one's defects can outnumber so few carriers.", "Each mass is that of one parabolic band with as many holes and the same conductivity or Seebeck coefficient. Those are of the holes alone, and count the undoped crystal's own among them.", "The values without an axis are for grains of all orientations side by side.", "While one sign of carrier conducts, the coefficient depends on how the relaxation time changes with energy, and not on its length. The second set of values has scattering in proportion to the density of states, which in doped crystals missed measurements by more, nearly always falling short, and sometimes had the wrong sign.", "Doping only moves the Fermi level in the static crystal's bands, which is crude at 10²¹ per cm³. Phonon drag and polarons are left out, and whether the crystal can be so doped or so heated isn't calculated.", "The remaining notes are on the crystal's structure and ground state.", "r²SCAN puts Cu's and Ag's filled d levels too high, so such a compound's gap is typically 0.6 to 1.1 eV too narrow, and can close."], "caution": "Some of these results are doubtful; see the notes after them.", "values": {"net_doping_per_cm3": [1e+18, 1e+19, 1e+20, 1e+21], "seebeck_coefficient_microvolt_per_K": {"300 K": [321, 145, 54, null], "600 K": [216, 237, 110, null], "900 K": [8, 236, 157, null]}, "seebeck_coefficient_with_scattering_by_density_of_states_microvolt_per_K": {"300 K": [265, 94, 9, null], "600 K": [118, 162, 32, null], "900 K": [-70, 125, 63, null]}, "seebeck_coefficient_by_axis_microvolt_per_K": {"a": {"300 K": [320, 145, 55, null], "600 K": [205, 237, 112, null], "900 K": [-5, 234, 160, null]}, "c": {"300 K": [325, 150, 50, null], "600 K": [289, 238, 96, null], "900 K": [114, 254, 133, null]}}, "conductivity_over_relaxation_time_1e18_per_ohm_m_s": {"300 K": [0.11, 1.1, 7.9, null], "600 K": [0.15, 0.94, 7.6, null], "900 K": [0.57, 0.97, 7.2, null]}, "conductivity_over_relaxation_time_by_axis_1e18_per_ohm_m_s": {"a": {"300 K": [0.15, 1.4, 10, null], "600 K": [0.2, 1.2, 9.9, null], "900 K": [0.77, 1.3, 9.4, null]}, "c": {"300 K": [0.045, 0.43, 3.4, null], "600 K": [0.057, 0.39, 3.1, null], "900 K": [0.18, 0.38, 2.8, null]}}, "undoped_seebeck_coefficient_microvolt_per_K": {"300 K": -106, "600 K": -65, "900 K": -44}, "undoped_seebeck_coefficient_with_scattering_by_density_of_states_microvolt_per_K": {"300 K": -181, "600 K": -122, "900 K": -102}, "undoped_seebeck_coefficient_by_axis_microvolt_per_K": {"a": {"300 K": -128, "600 K": -80, "900 K": -57}, "c": {"300 K": 88, "600 K": 64, "900 K": 66}}, "undoped_conductivity_over_relaxation_time_1e18_per_ohm_m_s": {"300 K": 0.0026, "600 K": 0.12, "900 K": 0.58}, "undoped_conductivity_over_relaxation_time_by_axis_1e18_per_ohm_m_s": {"a": {"300 K": 0.0035, "600 K": 0.17, "900 K": 0.79}, "c": {"300 K": 0.00079, "600 K": 0.039, "900 K": 0.18}}, "undoped_carriers_of_each_sign_per_cm3": {"300 K": 9500000000000000.0, "600 K": 5.3e+17, "900 K": 2.8e+18}, "fermi_level_below_the_valence_band_top_eV": {"300 K": [-0.03, 0.05, 0.23, null], "600 K": [-0.11, 0.01, 0.21, null], "900 K": [-0.15, -0.05, 0.17, null]}, "conductivity_mass_in_electron_masses": {"300 K": [0.25, 0.27, 0.36, null], "600 K": [0.29, 0.3, 0.37, null], "900 K": [0.33, 0.34, 0.39, null]}, "seebeck_mass_in_electron_masses": {"300 K": [0.26, 0.27, 0.4, null], "600 K": [0.3, 0.31, 0.43, null], "900 K": [0.37, 0.38, 0.47, null]}, "highest_power_factor_over_relaxation_time_1e10_W_per_m_K2_s": {"300 K": 3.3, "600 K": 11, "900 K": 21}, "doping_at_that_power_factor_per_cm3": {"300 K": 3e+20, "600 K": 3e+20, "900 K": 3e+20}, "seebeck_coefficient_at_that_power_factor_microvolt_per_K": {"300 K": 43, "600 K": 78, "900 K": 104}, "with_a_coefficient_of_at_least_100_microvolt_per_K": {"highest_power_factor_over_relaxation_time_1e10_W_per_m_K2_s": {"300 K": 2.2, "600 K": 9.8}, "doping_at_that_power_factor_per_cm3": {"300 K": 1e+19, "600 K": 1e+20}, "seebeck_coefficient_at_that_power_factor_microvolt_per_K": {"300 K": 129, "600 K": 101}}, "gap_of_these_bands_eV": 0.3}, "structure": {"origin_choice": 2, "cell": {"a": 3.973, "c": 8.843}, "sites": [["Th", "2c", 0.25, 0.25, 0.3467], ["Ag", "2a", 0.75, 0.25, 0], ["P", "2c", 0.25, 0.25, 0.7989], ["O", "2b", 0.75, 0.25, 0.5]], "relaxed_in": "r²SCAN", "starting_structure": "a calculated one from the Materials Project"}, "ground_state": {"method": "r²SCAN", "program": "dft", "energy_above_hull_meV_per_atom": 0, "magnetic_order": "none"}, "notes_on_the_results": {"notes": ["The bands are r²SCAN's, corrected by a fit to HSE06's own levels at 48 k-points. Near the edges the fit misses a point that is left out of it by about 1 meV, on average.", "The bands have a gap of 0.30 eV, against a gap of 0.09 eV in r²SCAN with spin–orbit coupling. HSE06 was made self-consistent on a thin k-mesh, which can widen a narrow gap by about 0.05 eV. HSE06 places f bands only roughly, so these results would be unreliable if the narrow f bands of Th lay near a band edge, which this calculation doesn't tell.", "Within 0.3 eV of their top, the valence bands have maxima at Γ (one valley) and at Γ (one valley, 0.26 eV lower).", "The sums count the calculated bands' states within 1.2 eV of the band edges, with BoltzTraP2's limit on the Fermi function's argument (fd._FD_XMAX) set to 60. For the second set, our script finds the mean squared velocity at each energy in bins of 0.005 meV, on up to eight randomly shifted k-meshes.", "BoltzTraP2 interpolated the bands from 211 k-points that symmetry leaves distinct, and misses further points near the edges by about 1 meV. The crystal's lattice planes lie up to 8.8 Å apart, so each k-point near a band edge was put on a line of 12 across the zone, at right angles to those planes. As a check, the sums were repeated with lines of half as many, and with a Fourier series that is smoother from one line to the next, and on a coarser mesh of the interpolated bands, each time with other random shifts. That changes the given tables of Seebeck coefficients and conductivities by 2% or less, with a coefficient's size taken as at least 86 μV/K and at most 500.", "The undoped crystal's own electrons and holes change the coefficient by 10 μV/K or more up to 10¹⁸ per cm³ at 600 K and up to 10¹⁹ at 900 K, and the second set's often at heavier doping and lower temperature too. Those values hang on the gap, and on giving electrons and holes the same relaxation time.", "A null Seebeck coefficient at one doping is where the Fermi level would lie over 0.5 eV beyond the gap, which wasn't calculated.", "The highest power factor is sought among the dopings of 10¹⁷ to 10²¹ per cm³ that give the coefficient the carriers' own sign, and leave the Fermi level within 0.5 eV of the gap. At 300 and 600 K its coefficient is under 100 μV/K in size, so the carriers' own conduction of heat would leave a poor thermoelectric."]}, "run_times": {"this_property": ["r²SCAN+SOC single point with band energies, 3 runs (8 atoms, 128 k-points): from 13 s (bands at 40 k-points) to 15 s (bands at 43 k-points) on 16 vCPUs (AMD EPYC), summing to 42 s.", "r²SCAN+SOC single point with band energies, 3 runs (8 atoms, 128 k-points): from 20 s (bands at 8 k-points) to 22 s (bands at 10 k-points) on 4 vCPUs (AMD EPYC), summing to 64 s.", "Gaussian-process model of a hybrid's correction to the bands, 3 runs: 1 s each on 4 vCPUs (AMD EPYC), summing to 3 s.", "HSE06+SOC single point with band energies, 2 runs (8 atoms, 36 k-points, light settings): 59 s (bands at 21 k-points) and 59 s (bands at 17 k-points) on 16 vCPUs (AMD EPYC).", "r²SCAN+SOC single point with band energies (8 atoms, 128 k-points, bands at 104 k-points): 39 s on 16 vCPUs (Intel Xeon).", "BoltzTraP2, band interpolation and Boltzmann transport, 4 runs (8 atoms, 4 bands): from 14 s to 28 s (both of those: 211 irreducible k-points) on 4 vCPUs (AMD EPYC), summing to 85 s.", "BoltzTraP2, band interpolation and search for valleys (8 atoms, 4 bands, 113 irreducible k-points): 12 s on 4 vCPUs (AMD EPYC).", "Together these used 64 vCPU-minutes."]}}